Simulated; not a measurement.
{"formula": "Ga2Sn2S5", "space_group": "Pna2_1", "property": "relaxed structure and ground state", "method": {"name": "SCAN", "program": "VASP 6.6.1", "in_general": "The crystal is relaxed with density functional theory in VASP, a plane-wave PAW code, using SCAN, a meta-GGA functional, with spin. DFT starts from a learned potential's guess (PET-MAD or PET-OMat) where that lies near the starting structure, and from the starting structure too where the guess goes far. A few collinear magnetic orders are tried wherever a moment survives, and the relaxation keeps the starting symmetry unless such an order lowers it. All this is at 0 K, for perfectly ordered crystals, without zero-point energy, spin–orbit coupling, a Hubbard U or long-range dispersion forces. VASP gives the energies, forces and stresses, and our own optimiser moves the atoms and the cell, with the stress corrected for the finite cutoff."}, "values": {"volume_Å3_per_atom": 23.89, "density_g_per_cm3": 4.15, "formation_energy_eV_per_atom": -0.655, "band_gap_eV": 1.9, "least_direct_gap_eV": 1.96, "magnetic_order": "none"}, "structure": {"cell": {"a": 12.527, "b": 6.294, "c": 10.909}, "sites": [["Ga", "4a", 0.183, 0.1546, 0], ["Ga", "4a", 0.2325, 0.645, 0.1664], ["Sn", "4a", 0.021, 0.4436, 0.5248], ["Sn", "4a", 0.0393, 0.0528, 0.3001], ["S", "4a", 0.0076, 0.1454, 0.0604], ["S", "4a", 0.0611, 0.6472, 0.2422], ["S", "4a", 0.173, 0.9759, 0.8164], ["S", "4a", 0.2109, 0.4899, 0.643], ["S", "4a", 0.2305, 0.496, 0.9784]], "relaxed_in": "SCAN", "starting_structure": "a measured one from the Crystallography Open Database", "before_relaxation": {"space_group": "Pna2_1", "cell": {"a": 12.41, "b": 6.22, "c": 10.88}, "sites": [["Ga", "4a", 0.1804, 0.145, 0], ["Ga", "4a", 0.2321, 0.6374, 0.1695], ["Sn", "4a", 0.0212, 0.4455, 0.527], ["Sn", "4a", 0.0452, 0.0508, 0.3004], ["S", "4a", 0.0031, 0.138, 0.0578], ["S", "4a", 0.0595, 0.6377, 0.246], ["S", "4a", 0.1711, 0.964, 0.8156], ["S", "4a", 0.2142, 0.4879, 0.6471], ["S", "4a", 0.2271, 0.4934, 0.9778]]}}, "measured": ["Measured at an unlisted temperature: a = 12.410 Å, b = 6.220 Å and c = 10.880 Å (Acta Crystallographica C 39, 814, 1983; COD 2020143). The relaxed volume is 2.4% larger. In the measured cell, the relaxed fractional coordinates put every atom within 0.09 Å of its measured place."], "notes_on_the_results": {"notes": ["Relaxed Ga₂Sn₂S₅: space group Pna2_1, 36 atoms in the primitive cell, 23.89 Å³ per atom, 4.15 g/cm³", "Neighbours: Ga1 and Ga2 have 4 S at 2.24 to 2.30 Å [GaS₄ tetrahedron, angles 101 to 118°]. Sn1 and Sn2 have 4 S (3 at 2.64 to 2.72 and 1 at 3.16 to 3.21 Å) [SnS₄, all to one side, with angles of 74 to 158°; more S from 3.38 Å]. S1 has 1 Ga at 2.29 Å and 3 Sn (1 at 2.64, 1 at 2.71 and 1 at 3.16 Å). S2 has 1 Ga at 2.30 Å and 2 Sn at 2.64 and 2.65 Å. S3 and S4 have 2 Ga at 2.28 to 2.30 Å (109 to 112° apart) and 1 Sn at 2.67 to 2.72 Å. S5 has 2 Ga at 2.24 and 2.26 Å (108° apart) and 1 Sn at 3.21 Å. The shortest Sn–Sn distance is 3.48 Å, Ga–Sn 3.58 Å and Ga–Ga 3.63 Å.", "Formation energy: −0.655 eV per atom, from α-Ga (space group Cmce), grey Sn (space group Fd-3m) and orthorhombic S₈ (space group Fddd).", "Magnetism: no moments survive from a start with parallel spins.", "Band gap (SCAN): 1.90 eV, indirect, from a point near k = (0, 0.16, 0) to a point near k = (0.17, 0.3, 0). At their nearest, the two edges' k-points lie 0.17 Å⁻¹ apart. The least direct gap is 1.96 eV, at a point near k = (0, 0.27, 0). Here k is in the reciprocal axes of the conventional cell."]}, "run_times": {"this_calculation": ["The learned potential PET-MAD, first guess at the structure, which DFT may not use (36 atoms): 17 s on 4 vCPUs (AMD EPYC).", "VASP, SCAN single point, 2 runs (36 atoms): 50 min (24 k-points) and 4.5 h (8 k-points, spin-polarised, light settings) on 16 vCPUs (AMD EPYC).", "The learned potential PET-OMat, finite-difference Hessian to precondition DFT's relaxation (36 atoms): 14 s on 4 vCPUs (AMD EPYC).", "VASP, SCAN relaxation (36 atoms, 8 k-points, 16 steps): 4.6 h on 16 vCPUs (AMD EPYC).", "VASP, SCAN single point with band energies (36 atoms, 12 k-points, bands at 78 k-points): 2.1 h on 16 vCPUs (AMD EPYC).", "Together these used 193 vCPU-hours."]}}